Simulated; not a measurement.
{"formula": "RbPO2F2", "space_group": "Pnma", "property": "lattice thermal conductivity", "of": {"temperature_K": 300}, "method": {"name": "the phonons' Boltzmann equation with three-phonon, four-phonon and isotope scattering, and wave-like tunnelling between branches, on forces from r²SCAN", "program": "The DFT code, phono3py 4.13 and FourPhonon 1.3, with our own scripts for the force constants", "known_error": "In our tests near 300 K, some in PBEsol, crystals that were too anharmonic for this method or had imaginary modes came out at 0.3 to 4 times the measured value."}, "notes": ["An element's sites are numbered in the order in which the structure lists them.", "Wavevectors q are in the reciprocal axes of the conventional cell.", "The remaining notes are on the crystal's structure and ground state.", "The gap in r²SCAN is typically 20 to 30% too narrow, by our tests."], "caution": "Some of these results are doubtful; see the notes after them.", "values": {"conductivity_W_per_m_K": null}, "structure": {"cell": {"a": 7.932, "b": 6.562, "c": 7.727}, "sites": [["Rb", "4c", 0.1347, 0.25, 0.1415], ["P", "4c", 0.117, 0.25, 0.6836], ["O", "8d", 0.1165, 0.0529, 0.7757], ["F", "4c", 0.2677, 0.25, 0.5506], ["F", "4c", 0.4712, 0.25, 0.955]], "relaxed_in": "r²SCAN", "starting_structure": "a measured one from the Crystallography Open Database"}, "ground_state": {"method": "r²SCAN", "program": "dft", "energy_above_hull_meV_per_atom": 0, "magnetic_order": "none"}, "notes_on_the_results": {"notes": ["The conductivity isn't settled, since at 300 K the calculated widths of its phonons are on average 64.9% of their frequencies, counting none as over 100%, and we trust this perturbation theory only up to 8%. Without four-phonon scattering, whose calculated rates are unsure once they are so high, the mean width would be 8.2%. The fitted force constants give no imaginary phonon.", "The solution itself came to 1.34 W/(m K), as a mean over directions. That and the figures below may be far off, and count as no values. In our tests, crystals that were too anharmonic mostly came out at 0.4 to 0.9 times their measured conductivities, but CuI at 4 times. The force constants were fitted to the forces in 58 randomly displaced supercells, with Born charges found by perturbation theory with r²SCAN.", "By direction, the solution came to 1.21 W/(m K) along a, 1.55 along b and 1.26 along c.", "The heat capacity is 1.82 MJ/(m³ K). In displacements as large as classical thermal motion's, the cubic forces are 16% of the harmonic ones. The strongest bonds set that figure, which says little of a loosely held atom. Over all the modes, most of which carry little heat, the phonons' widths are on average 64.9% of their frequencies, and would be 8.2% without four-phonon scattering. Four-phonon collisions make 83% of the scattering of those that carry the heat.", "Half of the heat is carried by phonons below 81 cm⁻¹, and nine tenths below 502, in a spectrum that reaches 1364 and whose widest gap runs from 513 to 798. Half is carried by free paths of over 0.26 nm, in modes that hold 4.2% of the heat capacity. Half is carried by phonons that are faster than 1.00 km/s, and half by those that live longer than 0.46 ps. These medians follow whichever modes still carry the heat, so more scattering can raise them.", "By frequency, in steps of 100 cm⁻¹ from zero, the shares of the heat are 55, 6, 0, 11, 17 and 8%, with 4% above 600. By branch, counted from the lowest at each wavevector, the first 6 carry 13, 20, 5, 2, 0 and 2%, and the other 66 together 58%.", "These are the 8 modes with the largest shares of the heat on this mesh of 245 wavevectors, each with its number of equivalent wavevectors, its frequency, speed and lifetime, and their joint share: branch 2 at q = (0, 0, 1/7), ×2, 11 cm⁻¹, 1.8 km/s, 4.9 ps, 8.3%; branch 2 at q = (1/5, 0, 0), ×2, 17 cm⁻¹, 2.0 km/s, 2.0 ps, 6.3%; branch 1 at q = (0, 1/7, 0), ×2, 13 cm⁻¹, 1.9 km/s, 2.3 ps, 5.4%; branch 1 at q = (0, 0, 1/7), ×2, 10 cm⁻¹, 1.5 km/s, 1.8 ps, 2.1%; branch 2 at q = (0, 1/7, 1/7), ×4, 18 cm⁻¹, 1.9 km/s, 0.38 ps, 1.5%; branch 3 at q = (1/5, 0, 0), ×2, 22 cm⁻¹, 2.5 km/s, 0.23 ps, 1.1%; branch 2 at q = (0, 1/7, 0), ×2, 16 cm⁻¹, 2.1 km/s, 0.28 ps, 0.9%; branch 3 at q = (0, 0, 1/7), ×2, 18 cm⁻¹, 2.8 km/s, 0.20 ps, 0.8%. The modes nearest Γ also stand for the longer waves that the mesh misses, so their shares, and those of the lowest frequencies, depend on the mesh. The four-phonon rates are sampled at random, so the lifetime and share of a mode that is scattered mostly that way can be far off.", "It would be 38% higher without four-phonon scattering, the same with one isotope of each element, and the same by relaxation times. Tunnelling between modes gives 98% of it, or 1.3 W/(m K), which is left out of the shares of the heat above. In grains of 100 nm, whose walls scatter every phonon, it is 1.34 W/(m K), or 100% as much. That includes 1.3 W/(m K) of tunnelling, which was calculated again with the walls' scattering added to the modes' widths. Of the heat in those grains, tunnelling aside, half is carried below 84 cm⁻¹ and nine tenths below 502, and the lowest three branches carry 37%. With tunnelling, the conductivity within such a grain is 1.21 W/(m K) along a, 1.55 along b and 1.26 along c. Tunnelling isn't calculated again for the mean values without four-phonon scattering and with one isotope of each element, but is held at 1.3 W/(m K).", "By the fitted force constants, the lowest optical mode at Γ is 30 cm⁻¹, with 88% of its kinetic energy on F (48% on F2 and 40% on F1); and the lowest mode of the waves that double the cell, at q = (0, 1/2, 0), is 10 cm⁻¹, with 69% of its kinetic energy on F (38% on F2 and 31% on F1), 15% on Rb and 13% on O. Under 40 cm⁻¹ the fit can be off by tens of cm⁻¹, and can hide a weak instability. A mode can be low because its atoms are heavy, so these shares needn't show which atom is held most loosely.", "At 300 K its phonons are strongly damped. Heat then also shifts their frequencies, which is left out, and can change the value by a third or more. The widths and the four-phonon share may be too high, and the conductivity too low, since the crystal has stiff bonds, with phonons up to 1364 cm⁻¹, and where such bonds swing, as in a molecular ion, this method can overstate four-phonon scattering.", "In its harmonic spectrum, by frozen waves, a mode at Γ or on the zone's boundary is too soft, beside the calculation's noise, to be sure of its frequency or that it's real."]}, "run_times": {"this_property": ["Drawing of randomly displaced supercells: 3 s on 4 vCPUs (AMD EPYC).", "r²SCAN single point, 62 runs: from 6 s (72 atoms, 4 k-points) to 33 s (120 atoms, 2×2×2 k-mesh) on 16 vCPUs (AMD EPYC), summing to 14 min.", "r²SCAN DFPT permittivity and Born charges with their ground state (24 atoms, 24 k-points, further k-points of its own for the field's response): 18 s on 16 vCPUs (AMD EPYC).", "phono3py and FourPhonon, phonon Boltzmann transport with three-phonon scattering and randomly sampled four-phonon processes, after a fit of force constants to given forces (24 atoms, 245 three-phonon q-points): 4.5 min on 16 vCPUs (Intel Xeon).", "Together these used 5.0 vCPU-hours."]}}